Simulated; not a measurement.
{"formula": "C10H14MnN8O2", "space_group": "P-1", "property": "magnetocrystalline anisotropy and orbital moments", "method": {"name": "r²SCAN with spin–orbit coupling, in the projected form, by second variation", "program": "dft", "known_error": "On insulators with first-row d³ or high-spin d⁵ ions in our tests, it missed the measured anisotropy by up to 0.35 meV per magnetic atom. On eight of those in the DFT code, second variation missed by up to 0.13 meV, which was half of that crystal's measured value, and gave the wrong sign for one with a tiny anisotropy. r²SCAN has no unique form for spins that can tilt. On 60 random magnets with small cells, in the DFT code but with older PAW data and coarser k-meshes, the spin–orbit part in its multicollinear form, which we trust less, differed from the projected form's by a median of 21%, and had the other sign for 6. In the projected form, second variation came within 10% of self-consistent runs for 56 of the 58 of those that had both."}, "notes": ["The anisotropy is for 0 K, and includes the dipolar energy.", "The remaining notes are on the crystal's structure and ground state.", "Without a U, the gap in r²SCAN+rVV10 of a compound with moments on an open d shell can be several times too narrow.", "r²SCAN+rVV10 can choose the wrong magnetic order, or give one to a crystal that really has none."], "values": {"anisotropy_constant_MJ_per_m3": 0.011, "anisotropy_energy_meV_per_magnetic_atom": 0.024, "easy_axis": "[1 −0.47 −0.05]", "hard_axis": "[0.64 1 −0.63]", "direction_is_clear_of_the_known_error": false}, "structure": {"cell": {"a": 6.258, "b": 7.392, "c": 8.09, "alpha": 99.92, "beta": 104.8, "gamma": 103.12}, "sites": [["Mn", "1a", 0, 0, 0], ["C", "2i", 0.1485, 0.8062, 0.535], ["C", "2i", 0.2075, 0.634, 0.9068], ["C", "2i", 0.2476, 0.3314, 0.871], ["C", "2i", 0.423, 0.6853, 0.4059], ["C", "2i", 0.453, 0.1246, 0.2914], ["O", "2i", 0.2485, 0.1277, 0.2636], ["N", "2i", 0.1607, 0.771, 0.964], ["N", "2i", 0.2365, 0.1774, 0.8934], ["N", "2i", 0.2684, 0.4946, 0.8317], ["N", "2i", 0.3816, 0.7931, 0.5564], ["H", "2i", 0.0295, 0.6635, 0.5077], ["H", "2i", 0.0955, 0.8698, 0.4245], ["H", "2i", 0.1421, 0.8947, 0.6546], ["H", "2i", 0.3233, 0.5347, 0.3735], ["H", "2i", 0.3945, 0.3044, 0.5627], ["H", "2i", 0.3696, 0.7431, 0.2914], ["H", "2i", 0.5103, 0.0497, 0.1891]], "relaxed_in": "r²SCAN+rVV10", "starting_structure": "a measured one from the Crystallography Open Database"}, "ground_state": {"method": "r²SCAN+rVV10", "program": "dft", "energy_above_hull_meV_per_atom": 222, "magnetic_order": "antiferromagnetic"}, "notes_on_the_results": {"notes": ["In the calculated order, spins are parallel out to 6.26 Å, and opposed in all of the Mn–Mn pairs at 7.39 Å and in all at 8.09 Å. The real crystal's pattern can be another.", "Spin–orbit coupling is added to the collinear state by second variation. In r²SCAN the spin moments within atomic spheres are Mn ±4.20 μB. Without spin–orbit coupling, and on a rough k-mesh, the gap is about 3.3 eV.", "The easiest direction comes out as [1 −0.47 −0.05]. Spins along [0.85 0.75 1] cost 0.0239 meV per magnetic atom more, and along [0.64 1 −0.63], the hardest, 0.0486. The barrier between the first two is K = 0.0112 MJ/m³. K is less than semilocal functionals usually miss by in an insulator, so which direction is easier isn't settled.", "In meV per magnetic atom, the energy along [0.85 0.75 1] less that along [1 −0.47 −0.05] is made of +0.0161 from spin–orbit coupling in second variation and +0.0078 from the dipolar fields between the atoms (without a sample's shape). Half the change in each element's spin–orbit energy is Mn +0.0105, C +0.0014, O +0.0048, N −0.0005, H +0.0000. That splits what two elements cause together equally between them, and would add up to the first part if second order were exact.", "Orbital moments projected on orthogonalised (Löwdin) atomic orbitals are all under 0.002 μB.", "The dipolar part is summed over the spin density of the run without spin–orbit coupling. It leaves out each atom's field on itself, taking an atom to be all the points that lie nearest to it. With touching spheres as the atoms, it would be +0.0070 meV per magnetic atom, in place of +0.0078.", "In its projected form, r²SCAN sees the spin density only along the direction that is being tested, so a tilt of the spins away from that direction has no exchange field.", "The finest k-mesh has 128 points, with a smearing of 0.05 eV. The directions are compared by their free energies at that smearing. The PAW data and the cutoff, of 594 eV, are the defaults of the DFT code.", "The remaining notes are on the crystal's structure and ground state.", "Its volume ends 7% smaller than in the measured structure from which it began. The calculation leaves out thermal and zero-point expansion."]}, "run_times": {"this_property": ["r²SCAN single point (70 atoms, 16 k-points, spin-polarised): 85 s on 8 vCPUs (Intel Xeon).", "NumPy and SciPy, dipolar sum over the spin density: 1.7 min on 8 vCPUs (Intel Xeon).", "r²SCAN single point with force-theorem magnetic anisotropy, continued from the converged state, 2 runs (70 atoms, 16 k-points, spin-polarised): 1.9 min and 6.6 min (128-point k-mesh for the non-self-consistent bands) on 8 vCPUs (Intel Xeon).", "Together these used 93 vCPU-minutes."]}}